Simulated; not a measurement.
{"formula": "Rb2Te", "space_group": "Fm-3m", "property": "lattice thermal conductivity", "of": {"temperature_K": 300}, "method": {"name": "the phonons' Boltzmann equation with three-phonon, four-phonon and isotope scattering, and wave-like tunnelling between branches, on forces from r²SCAN+rVV10", "program": "The DFT code, phono3py 4.13 and FourPhonon 1.3, with our own scripts for the force constants", "known_error": "In our tests near 300 K, some in PBEsol, crystals that were too anharmonic for this method or had imaginary modes came out at 0.3 to 4 times the measured value."}, "notes": ["Wavevectors q are in the reciprocal axes of the conventional cell.", "The values leave out spin–orbit coupling.", "The remaining notes are on the crystal's structure and ground state.", "A real form can lie above another if it is made at high pressure or temperature. DFT can also misrank two forms, as r²SCAN puts rutile above anatase, and hcp Co above bcc.", "The gap in r²SCAN+rVV10 is typically 20 to 30% too narrow, by our tests.", "With spin–orbit coupling a gap in r²SCAN+rVV10 is usually too narrow, so it needn't be nearer the real one than the gap without."], "caution": "Some of these results are doubtful; see the notes after them.", "values": {"conductivity_W_per_m_K": null}, "structure": {"cell": {"a": 8.476}, "sites": [["Rb", "8c", 0.25, 0.25, 0.25], ["Te", "4a", 0, 0, 0]], "relaxed_in": "r²SCAN+rVV10", "starting_structure": "a calculated one from the Materials Project"}, "ground_state": {"method": "r²SCAN+rVV10", "program": "dft", "energy_above_hull_meV_per_atom": 8, "magnetic_order": "none"}, "notes_on_the_results": {"notes": ["The conductivity isn't settled, since in displacements as large as thermal motion's at 300 K the cubic forces are 30.6% of the harmonic ones, and we trust force constants of the lattice at rest only up to 30%. Its phonons' widths are on average 2.4% of their frequencies. The fitted force constants give no imaginary phonon.", "The solution itself came to 2.15 W/(m K), as a mean over directions. That and the figures below may be far off, and count as no values. In our tests, crystals that were too anharmonic mostly came out at 0.4 to 0.9 times their measured conductivities, but CuI at 4 times. The force constants were fitted to the forces in 70 randomly displaced supercells, with Born charges found by perturbation theory with r²SCAN.", "The heat capacity is 0.81 MJ/(m³ K). In displacements as large as classical thermal motion's, the cubic forces are 31% of the harmonic ones. The strongest bonds set that figure, which says little of a loosely held atom. Over all the modes, most of which carry little heat, the phonons' widths are on average 2.4% of their frequencies. Four-phonon collisions make 17% of the scattering of those that carry the heat.", "Half of the heat is carried by phonons below 31 cm⁻¹, and nine tenths below 65, in a spectrum that reaches 113. Half is carried by free paths of over 17 nm, in modes that hold 4.8% of the heat capacity. Half is carried by phonons that are faster than 1.3 km/s, and half by those that live longer than 11 ps. These medians follow whichever modes still carry the heat, so more scattering can raise them.", "By frequency, in steps of 10 cm⁻¹ from zero, the shares of the heat are 16, 18, 14, 14, 14, 8, 8 and 4%, with 3% above 80. By branch, counted from the lowest at each wavevector, the first 6 carry 28, 30, 27, 3, 5 and 4%, and the other 3 together 3%.", "These are the 8 modes with the largest shares of the heat on this mesh of 4,913 wavevectors, each with its number of equivalent wavevectors, its frequency, speed and lifetime, and their joint share: branch 2 at q = (2/17, 2/17, 0), ×12, 9 cm⁻¹, 1.3 km/s, 520 ps, 3.8%; branch 2 at q = (1/17, 1/17, 1/17), ×8, 5 cm⁻¹, 1.3 km/s, 460 ps, 2.9%; branch 1 at q = (1/17, 1/17, 1/17), ×8, 5 cm⁻¹, 1.3 km/s, 460 ps, 2.9%; branch 3 at q = (2/17, 0, 0), ×6, 12 cm⁻¹, 2.5 km/s, 150 ps, 2.6%; branch 3 at q = (1/17, 1/17, 1/17), ×8, 10 cm⁻¹, 2.5 km/s, 110 ps, 2.6%; branch 2 at q = (3/17, 3/17, 1/17), ×24, 13 cm⁻¹, 1.2 km/s, 170 ps, 1.9%; branch 3 at q = (3/17, 1/17, 1/17), ×24, 19 cm⁻¹, 2.5 km/s, 31 ps, 1.6%; branch 2 at q = (3/17, 1/17, 1/17), ×24, 10 cm⁻¹, 1.3 km/s, 93 ps, 1.4%. The modes nearest Γ also stand for the longer waves that the mesh misses, so their shares, and those of the lowest frequencies, depend on the mesh. The four-phonon rates are sampled at random, so the lifetime and share of a mode that is scattered mostly that way can be far off.", "It would be 26% higher without four-phonon scattering, 1% higher with one isotope of each element, and 5% lower by relaxation times, which treat every collision as resisting the flow. Tunnelling between modes gives 2% of it, or 0.05 W/(m K), which is left out of the shares of the heat above. Our own correction for the longest sound waves, which phono3py's mesh samples poorly, gives 6% of the conductivity. In grains of 100 nm, whose walls scatter every phonon, it is 1.52 W/(m K), or 71% as much. That includes 0.05 W/(m K) of tunnelling, which was calculated again with the walls' scattering added to the modes' widths. Of the heat in those grains, tunnelling aside, half is carried below 40 cm⁻¹ and nine tenths below 69, and the lowest three branches carry 80%.", "By the fitted force constants, the lowest optical mode at Γ is 74 cm⁻¹, with 100% of its kinetic energy on Rb; and the lowest mode of the waves that double the cell, at L, is 30 cm⁻¹, moving the atoms mostly across the wavevector, with 50% of its kinetic energy on Te and 50% on Rb. Under 40 cm⁻¹ the fit can be off by tens of cm⁻¹, and can hide a weak instability. A mode can be low because its atoms are heavy, so these shares needn't show which atom is held most loosely.", "A separate calculation of its harmonic spectrum, by frozen waves, found no imaginary mode at its own wavevectors.", "The remaining notes are on the crystal's structure and ground state.", "The crystal lies 8 meV per atom above another structure of this formula, one from the Materials Project in space group Pnma."]}, "run_times": {"this_property": ["Drawing of randomly displaced supercells: 1 s on 4 vCPUs (AMD EPYC).", "r²SCAN+rVV10 single point, 42 runs: from 6 s (30 atoms, 4 k-points) to 23 s (30 atoms, 18 k-points) on 16 vCPUs (AMD EPYC), summing to 7.9 min.", "r²SCAN+rVV10 single point, 32 runs: from 14 s (18 atoms, 6 k-points) to 28 s (24 atoms, 6 k-points) on 4 vCPUs (AMD EPYC), summing to 11 min.", "r²SCAN DFPT permittivity and Born charges with their ground state (3 atoms, 5×5×5 k-mesh, further k-points of its own for the field's response): 11 s on 4 vCPUs (AMD EPYC).", "phono3py and FourPhonon, phonon Boltzmann transport with three-phonon scattering and randomly sampled four-phonon processes, after a fit of force constants to given forces (3 atoms, 4,913 three-phonon q-points): 84 s on 16 vCPUs (AMD EPYC).", "Together these used 3.2 vCPU-hours."]}}